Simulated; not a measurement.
{"formula": "VIr", "space_group": "P4/mmm", "property": "magnetic ground state among collinear orders", "method": {"name": "r²SCAN", "program": "dft", "known_error": "On metals of V to Ni other than oxides and halides in our tests, it told rightly whether a magnet has a net moment or is an antiferromagnet in 82 of 96, made strong magnets' net moments 14% too large on average, and gave moments to 13 of 22 that have no magnetic order."}, "notes": ["The moments are spins alone, and a site's is that within a sphere whose radius is about 0.4 of its atom's shortest bond.", "The values with spin–orbit coupling rest on a further run, with no atom moved and the spins started along c. All the others leave it out.", "A real form can lie above another if it is made at high pressure or temperature. DFT can also misrank two forms, as r²SCAN puts rutile above anatase, and hcp Co above bcc.", "r²SCAN can give a metal moments that are too large, or that the real one lacks, and can choose the wrong order."], "caution": "Some of these results are doubtful; see the notes after them.", "structure": {"cell": {"a": 2.751, "c": 3.629}, "sites": [["V", "1a", 0, 0, 0], ["Ir", "1d", 0.5, 0.5, 0.5]], "relaxed_in": "r²SCAN", "starting_structure": "a calculated one from the Materials Project"}, "values": {"magnetic_order": "antiferromagnetic", "kind_of_order_is_decided_in_this_method": true, "net_moment_μB_per_formula_unit": 0.0, "site_moments_μB": {"V": [0.67, -0.67]}, "with_spin_orbit": {"sizes_of_spin_moments_μB": {"V": 0.67}}, "without_it_on_the_same_k_points": {"sizes_of_spin_moments_μB": {"V": 0.66}}, "list_of_orders": [{"order": "the ground state's order (spins opposed in half of the V–V pairs at 2.76 Å and none at 3.61 Å)", "energy_meV_per_magnetic_atom": -13.9}, {"order": "parallel spins", "energy_meV_per_magnetic_atom": 0}, {"order": "no moments", "energy_meV_per_magnetic_atom": 2.6}, {"order": "spins opposed in none of the V–V pairs at 2.76 Å and all at 3.61 Å", "energy_meV_per_magnetic_atom": 5.3}]}, "ground_state": {"method": "r²SCAN", "program": "dft", "energy_above_hull_meV_per_atom": 42}, "notes_on_the_results": {"notes": ["By their coarse meshes of k-points, the list's energies can be several meV off.", "The crystal lies 42 meV per atom above another structure of this formula, a measured one (COD 2310206) in space group Cmmm.", "Spins are opposed in half of the V–V pairs at 2.75 Å and in none at 3.63 Å. The spins form (110) layers 1.9 Å apart, two up and two down.", "This is the lowest state found from eight collinear starts. The list's distances and energies, per V, are from rougher runs with fewer k-points, on the structure relaxed from parallel spins. With the two compared states relaxed and with the full k-points, this state lies 14.6 meV per V below parallel spins. The list leaves out further states, from +6.2 up.", "In its magnetic order, a distortion shifts atoms by up to 0.02 Å, which is averaged out in the structure that is given."]}}